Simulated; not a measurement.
{"material": "amorphous La₅₉Si₄₁ oxynitride with 24% N", "family": "silicate, aluminate and oxynitride glasses", "design": {"Al": 0, "Mg": 0, "Sr": 0, "La": 59, "Y": 0, "Sc": 0, "Ta": 0, "Ti": 0, "nitrogen": 24}, "nominal_atomic_percent": {"La": 23.39, "Si": 16.25, "O": 45.87, "N": 14.48}, "method": "A learned potential (a NEP fitted to r²SCAN) cooled 16 melts of about 401 atoms from 3682 K at 7 K/ps in LAMMPS. Anions were kept from pairing in the melts, and any percentage of N in the name is of the anions. The densities and neighbours are the potential's, at 300 K, over the 16 that stayed amorphous. The mean coordination counts the anions around a cation, which lie within 3.2 Å of La and 2.1 Å of Si, or 0.1 Å more for nitrogen. The neighbours are counted in the same way. The rest are means over small cells, which the potential quenched faster. r²SCAN in the DFT code relaxed the atoms without spin, in a cell whose volume the potential had set, and HSE06 was run on the result. A gap lies between a cell's highest filled and lowest empty levels at Γ, so tail and defect states count. The formation energy is from the elements' crystals and O₂ and N₂ molecules, with no correction. The quench is many orders of magnitude faster than any real melt's, and the glass has no hydrogen or pores, so a deposited film may be denser or lighter. This composition may crystallise, unmix or lose nitrogen when it is really melted.", "check_against_measurements": {"summary": "This method's density was compared with 56 measurements on bulk silicate, aluminate and oxynitride glasses, of which 23 were new after the potential's last refit. It was 4% low on average and 11% low at worst, in the only glass with Ta, and a change between two glasses was off by 3.7% (root mean square). Only one glass had Ti, and every one with nitrogen also had Mg, Sr, Sc, Y or La. The number density is the same quantity over the known mean mass, so it has the same errors. No deposited film was compared, and nor was any gap, formation energy or coordination number.", "properties": {"density": {"bar": "met", "least_change_taken_as_resolved": "8%"}, "number density": {"bar": "met", "least_change_taken_as_resolved": "8%"}}}, "density_g_per_cm3": {"mean": 5.107, "standard_error": 0.012}, "atoms_per_nm3": {"mean": 66.233, "standard_error": 0.144}, "mean_coordination": {"mean": 5.805, "standard_error": 0.014}, "formation_energy_ev_per_atom": {"mean": -2.918, "standard_error": 0.016}, "r2scan_gap_ev": {"mean": 3.251, "standard_error": 0.112}, "hse06_gap_ev": {"mean": 4.182, "standard_error": 0.117}, "each_glass_density_g_per_cm3": [5.06, 5.156, 5.047, 5.066, 5.136, 5.13, 5.067, 5.163, 5.077, 5.053, 5.098, 5.085, 5.139, 5.082, 5.212, 5.143], "neighbours": {"La": {"O": {"number": 5.598, "distance_angstrom": 2.558}, "N": {"number": 1.46, "distance_angstrom": 2.697}}, "Si": {"O": {"number": 2.371, "distance_angstrom": 1.656}, "N": {"number": 1.629, "distance_angstrom": 1.718}}}, "small_cells": {"asked": 6, "relaxed": 6, "with_hse06": 6, "whose_relaxation_ended_early": 0, "with_crystalline_order": 0}, "run_times": ["a learned potential's quench at 7 K/ps in LAMMPS, 4 melts to a run, 4 runs (401 atoms): 4,186 to 4,914 s each on 4 vCPUs (AMD EPYC).", "a learned potential's quench of 6 small cells in LAMMPS (83 atoms): 253 s on 4 vCPUs (AMD EPYC).", "r²SCAN relaxation, 6 runs (78 to 83 atoms): 34 to 195 s each on 16 vCPUs (AMD EPYC, Intel Xeon).", "r²SCAN single point, 6 runs (78 to 83 atoms): 7 to 21 s each on 16 vCPUs (AMD EPYC, Intel Xeon).", "HSE06 single point, 6 runs (78 to 83 atoms): 15 to 76 s each on 16 vCPUs (AMD EPYC, Intel Xeon)."]}